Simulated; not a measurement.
{"formula": "RbPaS3", "space_group": "Pm-3m", "property": "point defect", "of": {"defect": "N on S's site"}, "method": {"name": "HSE06 supercell at one k-point, with the atoms held where r²SCAN+rVV10 left them after a search in PBEsol, and corrected for its size", "program": "VASP 6.6.1, with our DFT code for the band gap and the permittivities, and pydefect 0.10.1 for the correction"}, "notes": ["Charges from +3 to −1 were calculated, in a supercell of 50 atoms whose images lie 11.7 Å apart. There, at one mean-value k-point, away from Γ, VASP relaxed 16 defect structures with PBEsol, and then, with r²SCAN+rVV10, the best at each charge that the defect held. A relaxation stops, often at its first step in the second functional, once it is predicted to gain under 4 meV more in the first or 8 meV in the second, and that gain is counted. One that runs out of steps may have up to 50 meV left. The size correction (after Kumagai and Oba) uses a static permittivity of 26.", "The remaining notes are on the crystal's structure and ground state.", "Few compounds of Pa have been made, so a missing competing phase is likelier than usual.", "The gap in r²SCAN+rVV10 is typically 20 to 30% too narrow, by our tests.", "With spin–orbit coupling a gap in r²SCAN+rVV10 is usually too narrow, so it needn't be nearer the real one than the gap without."], "caution": "Some of these results are doubtful; see the notes after them.", "structure": {"cell": {"a": 5.238}, "sites": [["Rb", "1a", 0, 0, 0], ["Pa", "1b", 0.5, 0.5, 0.5], ["S", "3c", 0, 0.5, 0.5]], "relaxed_in": "r²SCAN+rVV10", "starting_structure": "a calculated one from the Open Quantum Materials Database"}, "values": {"host_band_gap_eV": 2.12, "stable_charges": null, "transition_levels": [{"charges": "+2/-1", "above_valence_band_eV": null, "below_conduction_band_eV": null}]}, "ground_state": {"method": "r²SCAN+rVV10", "program": "our DFT code", "energy_above_hull_meV_per_atom": 0, "magnetic_order": "none"}, "notes_on_the_results": {"notes": ["VASP then ran HSE06 on five of the defect's structures and on the perfect cell, with the atoms held. Those are the states that were stable in r²SCAN or might become so, and the hybrid hasn't tested any other charge. The valence-band top is the perfect cell's highest level, moved by r²SCAN's step from its k-point to the true top, and the gap of 2.1 eV is HSE06's by our DFT code. These values leave out spin–orbit coupling, which narrows the ground state's gap by 0.28 eV.", "The study in r²SCAN has these doubts. The closed shell at a charge of +1 came out unstable beside a stable open one, from whose structure it wasn't started. So a lower form or spin of it may have been missed, and its energy and levels aren't settled. The hybrid ran only on its structures, so a level beside a charge of +1 isn't settled here either.", "As the Fermi level rises through the gap, the defect's charge seems to go from +2 to −1. (+2/−1) isn't settled, and came out 0.22 eV above the valence-band top and 1.91 eV below the conduction-band bottom. It takes more than one electron at once (negative U), and there the charge +1 lies 0.21 eV higher and 0 lies 0.20 eV higher by a hydrogen-like estimate.", "Counting from the valence-band top, the study from r²SCAN+rVV10's energies, in the same gap, has (+2/−1) at 0.12 eV. Not all of that study's levels are settled.", "At a charge of −1, it has 2 Pa at 2.10 Å, where S had 2 Pa at 2.62 Å. At a charge of +2, with one unpaired electron and 86% of the atoms' spin on one N and one S, it has 1 S at 1.63 Å and 1 Pa at 2.20 Å, where S had 2 Pa at 2.62 Å (of which 1 Pa is now 4.16 Å away), and lies 2.0 Å off the site.", "At a charge of +3, HSE06 leaves a force of 1.3 eV/Å, net of any in the perfect cell, on an atom of a localised state that misses being stable by 0.37 eV, so that state might gain up to some tenths of an eV by relaxing.", "Much of the conduction-band bottom lies on Pa, whose 5f levels r²SCAN+rVV10 misplaces, so the defect's levels are less sure than usual. That near the valence-band top, and at so high a charge, (+2/−1) may not lie in the gap at all, given the error of the correction for the cell's size.", "At a charge of +2 it has moved so far that it is really an interstitial beside a vacancy. Only the nearest neighbours are listed, so longer bonds may be left out."], "on_the_method": {"known_error": "Only two deep acceptors' levels were checked, which were 0.06 and 0.13 eV deeper than measured."}}, "run_times": {"this_property": ["Our DFT code, r²SCAN single point, 2 runs (5 atoms): 4 s (54 k-points) and 6 s (256 k-points) on 4 vCPUs (AMD EPYC).", "Our DFT code, r²SCAN single point with band energies, 3 runs (5 atoms): from 4 s (54 k-points, bands at 9 k-points) to 6 s (128 k-points, bands at 4 k-points) on 4 vCPUs, summing to 16 s.", "Our DFT code, HSE06 single point (5 atoms, 54 k-points): 8 s on 16 vCPUs (Intel Xeon).", "Our DFT code, r²SCAN DFPT Γ-point phonons, permittivity and Born charges with their ground state (5 atoms, 5×5×5 k-mesh, 6×6×6 k-mesh for the field's response in a reduced basis, 10×10×10 k-mesh for the sum of the electric susceptibility): 2.3 min on 4 vCPUs (Intel Xeon).", "pydefect, finite-size charge corrections, 27 runs: 2 to 3 s each on 4 vCPUs (AMD EPYC), summing to 69 s.", "Its runs, timed or not, include those on the perfect crystal, and the semilocal search for the defect's structures."]}}